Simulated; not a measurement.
{"formula": "C12H12ClN3O5", "space_group": "P-1", "property": "orbital make-up of the electronic states", "method": {"name": "r²SCAN+rVV10, with Löwdin's projections of the states", "program": "our DFT code", "known_error": "In our tests on 61 crystals, our DFT code and VASP agreed within 0.05 eV on a centre and 1 point on a share nine times in ten, but another choice of orbitals often changes a share by 10 to 60% of itself, and typically moves a centre by 0.1 eV, or by 0.3 for an early metal's d and 0.7 for a metal's p."}, "notes": ["Our DFT code projects the states on free atoms' orbitals, made orthogonal by Löwdin's method, and our own script averages over energy, so counts and shares are approximate.", "A shell's centre is the mean energy of the middle 80% of its filled states, over all its element's atoms, and its marks are the means around their 10% and 90% points. Its count includes its share of the bonds, so a formally empty shell has one too.", "Energies are from the valence-band top, and states are counted down to −12 eV. A shell may have gaps between its marks, so its centre is a mean and needn't be a level. Weight in a distant band can pull a mark far out, and the centre too.", "The shares of the highest filled and the lowest empty state are means over any states that are degenerate with them. Those within 0.3 eV can differ, since a flatter band nearby can outweigh that state.", "The rest of the states lies in shells that aren't named, such as most elements' outer s, or in no orbital, as between the atoms.", "The remaining notes are on the crystal's structure and ground state.", "In a crystal of molecules, the gap in r²SCAN+rVV10 was typically 35 to 45% narrower than by G₀W₀ in our tests."], "caution": "Some of these results are doubtful; see the notes after them.", "structure": {"cell": {"a": 8.903, "b": 9.331, "c": 9.528, "alpha": 63.25, "beta": 66.69, "gamma": 86.06}, "sites": [["C", "2i", 0.0259, 0.0325, 0.2626], ["C", "2i", 0.0389, 0.8262, 0.8054], ["C", "2i", 0.0427, 0.5021, 0.3128], ["C", "2i", 0.0711, 0.0947, 0.5771], ["C", "2i", 0.1355, 0.4826, 0.6306], ["C", "2i", 0.1761, 0.6383, 0.1787], ["C", "2i", 0.2005, 0.8149, 0.71], ["C", "2i", 0.2327, 0.0809, 0.4816], ["C", "2i", 0.297, 0.9398, 0.5486], ["C", "2i", 0.3453, 0.323, 0.6767], ["C", "2i", 0.3553, 0.1483, 0.7824], ["C", "2i", 0.349, 0.5888, 0.133], ["H", "2i", 0.0326, 0.2727, 0.0693], ["H", "2i", 0.1217, 0.7597, 0.4353], ["H", "2i", 0.1499, 0.0178, 0.1906], ["H", "2i", 0.3066, 0.0691, 0.7499], ["H", "2i", 0.2866, 0.1093, 0.9194], ["H", "2i", 0.3053, 0.1796, 0.3569], ["H", "2i", 0.359, 0.501, 0.0847], ["H", "2i", 0.3782, 0.5346, 0.2452], ["H", "2i", 0.406, 0.3619, 0.5387], ["H", "2i", 0.3966, 0.4039, 0.7057], ["H", "2i", 0.4205, 0.9241, 0.4773], ["H", "2i", 0.484, 0.1328, 0.76], ["O", "2i", 0.1519, 0.7781, 0.1138], ["O", "2i", 0.1702, 0.3402, 0.7219], ["O", "2i", 0.1821, 0.5516, 0.9105], ["O", "2i", 0.2407, 0.5964, 0.5093], ["O", "2i", 0.4215, 0.6714, 0.7037], ["N", "2i", 0.0026, 0.235, 0.5121], ["N", "2i", 0.0982, 0.3655, 0.3823], ["N", "2i", 0.2727, 0.67, 0.7792], ["Cl", "2i", 0.5005, 0.7597, 0.9721]], "relaxed_in": "r²SCAN+rVV10", "starting_structure": "a measured one from the Crystallography Open Database"}, "values": {"filled_shells": {"C 2p": {"electrons_per_atom": 2.7, "centre_eV": -5.04, "lower_mark_eV": -9.3, "upper_mark_eV": -1.3}, "H 1s": {"electrons_per_atom": 0.7, "centre_eV": -5.48, "lower_mark_eV": -10.0, "upper_mark_eV": -2.4}, "O 2p": {"electrons_per_atom": 4.4, "centre_eV": -3.65, "lower_mark_eV": -8.1, "upper_mark_eV": -0.8}, "N 2p": {"electrons_per_atom": 2.8, "centre_eV": -6.12, "lower_mark_eV": -10.2, "upper_mark_eV": -1.3}, "Cl 3p": {"electrons_per_atom": 5.1, "centre_eV": -2.28, "lower_mark_eV": -5.3, "upper_mark_eV": -1.1}}, "shares_within_0.3_eV_of_the_valence_band_top_percent": {"O 2p": 44, "C 2p": 38, "N 2p": 12, "Cl 3p": 1, "H 1s": 1, "the rest": 4}, "shares_within_0.3_eV_of_the_conduction_band_bottom_percent": {"C 2p": 35, "O 2p": 33, "N 2p": 28, "H 1s": 1, "the rest": 2}, "shares_of_the_highest_filled_state_percent": {"C 2p": 62, "N 2p": 20, "O 2p": 16, "the rest": 1}, "shares_of_the_lowest_empty_state_percent": {"C 2p": 34, "O 2p": 33, "N 2p": 31, "H 1s": 1, "the rest": 2}}, "ground_state": {"method": "r²SCAN+rVV10", "program": "our DFT code", "energy_above_hull_meV_per_atom": 390, "magnetic_order": "none"}, "notes_on_the_results": {"notes": ["What a shell has below the lowest energy that is counted, as in the 2s bands of N, O and F, is left out, so its count can be short. That limit may run through a band here, so the marks and centres of H 1s and N 2p may depend on it."]}, "run_times": {"this_property": ["Our DFT code, r²SCAN+rVV10 single point with density of states (66 atoms, 36 k-points, 7×7×7 k-mesh for the density of states): 6.8 min on 16 vCPUs (Intel Xeon)."]}}